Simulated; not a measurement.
{"formula": "MgRu4Si3", "space_group": "P4/mmm", "property": "band gap", "method": {"name": "HSE06, without phonons or spin–orbit coupling", "program": "dft", "known_error": "In our tests HSE06 closed several narrow gaps, of up to 0.3 eV, and an optical one of 0.75 eV. A zero can also be false where the real crystal has a lower symmetry."}, "values": {"band_gap_eV": 0.0}, "structure": {"cell": {"a": 4.145, "c": 5.912}, "sites": [["Mg", "1a", 0, 0, 0], ["Ru", "4i", 0, 0.5, 0.263], ["Si", "1b", 0, 0, 0.5], ["Si", "1c", 0.5, 0.5, 0], ["Si", "1d", 0.5, 0.5, 0.5]], "relaxed_in": "r²SCAN", "starting_structure": "a calculated one from the Alexandria database"}, "ground_state": {"method": "r²SCAN", "program": "dft", "energy_above_hull_meV_per_atom": 0, "band_gap_eV": 0.0, "magnetic_order": "none"}, "run_times": {"this_property": ["HSE06 single point with band energies (8 atoms, 245 k-points, bands at 9 k-points): 23 s on 16 vCPUs (AMD EPYC)."]}}